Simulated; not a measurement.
{"formula": "Hg2OCl", "space_group": "C2/c", "property": "shifts of the vibrations at Γ with pressure", "method": {"name": "harmonic modes at Γ, from force constants by perturbation theory in r²SCAN, in cells with 2% less and more volume, with the shape and atoms relaxed", "program": "The DFT code, with our own scripts for the modes and their slopes", "known_error": "In our tests on 14 insulators without moments, half of 62 measured slopes, all under 10 cm⁻¹ per GPa, were met within 0.4, and nine in ten within 1.1."}, "notes": ["A Grüneisen parameter is −d ln ν/d ln V, and a slope is that times the frequency over the bulk modulus, both at zero pressure and 0 K.", "Under 50 cm⁻¹ neither a Grüneisen parameter nor a slope counts as a value, since a small error in the forces can change them much.", "In our tests, two codes' Grüneisen parameters differed by up to 0.15 for lines above 170 cm⁻¹, and mostly by up to 0.4 for those from 90 to 150, and none under 90 was compared. For a line near 90 cm⁻¹ that pressure softens fast, they were −5.9 and −4.4.", "Polar modes are taken at their transverse frequencies.", "The cell's angles change too, so the axes' changes needn't add up to the volume's.", "The values leave out spin–orbit coupling.", "The remaining notes are on the crystal's structure and ground state.", "The gap in r²SCAN is typically 20 to 30% too narrow, by our tests."], "caution": "The crystal's structure or ground state is in some doubt; see the notes after the results.", "values": {"highest_mode_slope_cm-1_per_GPa": 6.6, "highest_mode_gruneisen_parameter": 0.64, "least_gruneisen_parameter_of_modes_from_50_cm-1": 0.17, "modes": [{"frequency_cm-1": 28, "symmetry": "Au", "allowed_in": "infrared", "gruneisen_parameter": null, "slope_cm-1_per_GPa": null, "kinetic_energy_and_motion": "Hg 97%"}, {"frequency_cm-1": 37, "symmetry": "Bg", "allowed_in": "Raman", "gruneisen_parameter": null, "slope_cm-1_per_GPa": null, "kinetic_energy_and_motion": "Hg 97%"}, {"frequency_cm-1": 41, "symmetry": "Ag", "allowed_in": "Raman", "gruneisen_parameter": null, "slope_cm-1_per_GPa": null, "kinetic_energy_and_motion": "Hg 97%"}, {"frequency_cm-1": 42, "symmetry": "Bu", "allowed_in": "infrared", "gruneisen_parameter": null, "slope_cm-1_per_GPa": null, "kinetic_energy_and_motion": "Hg 98%"}, {"frequency_cm-1": 46, "symmetry": "Bg", "allowed_in": "Raman", "gruneisen_parameter": null, "slope_cm-1_per_GPa": null, "kinetic_energy_and_motion": "Hg 98%"}, {"frequency_cm-1": 52, "symmetry": "Bu", "allowed_in": "infrared", "gruneisen_parameter": 1.6, "slope_cm-1_per_GPa": 1.6, "kinetic_energy_and_motion": "Hg 94%"}, {"frequency_cm-1": 54, "symmetry": "Ag", "allowed_in": "Raman", "gruneisen_parameter": 2.0, "slope_cm-1_per_GPa": 1.9, "kinetic_energy_and_motion": "Hg 95%"}, {"frequency_cm-1": 55, "symmetry": "Bu", "allowed_in": "infrared", "gruneisen_parameter": 2.3, "slope_cm-1_per_GPa": 2.3, "kinetic_energy_and_motion": "Hg 97%"}, {"frequency_cm-1": 58, "symmetry": "Au", "allowed_in": "infrared", "gruneisen_parameter": 1.9, "slope_cm-1_per_GPa": 2.0, "kinetic_energy_and_motion": "Hg 95%"}, {"frequency_cm-1": 62, "symmetry": "Bg", "allowed_in": "Raman", "gruneisen_parameter": 0.8, "slope_cm-1_per_GPa": 0.9, "kinetic_energy_and_motion": "Hg 91%"}, {"frequency_cm-1": 68, "symmetry": "Au", "allowed_in": "infrared", "gruneisen_parameter": 0.6, "slope_cm-1_per_GPa": 0.7, "kinetic_energy_and_motion": "Hg 64%, Cl 35%"}, {"frequency_cm-1": 73, "symmetry": "Bu", "allowed_in": "infrared", "gruneisen_parameter": 0.7, "slope_cm-1_per_GPa": 1.0, "kinetic_energy_and_motion": "Hg 94%"}, {"frequency_cm-1": 76, "symmetry": "Ag", "allowed_in": "Raman", "gruneisen_parameter": 0.2, "slope_cm-1_per_GPa": 0.3, "kinetic_energy_and_motion": "Cl 96%"}, {"frequency_cm-1": 81, "symmetry": "Au", "allowed_in": "infrared", "gruneisen_parameter": 0.7, "slope_cm-1_per_GPa": 1.1, "kinetic_energy_and_motion": "Hg 52%, Cl 47%"}, {"frequency_cm-1": 91, "symmetry": "Bg", "allowed_in": "Raman", "gruneisen_parameter": 1.8, "slope_cm-1_per_GPa": 3.0, "kinetic_energy_and_motion": "Hg 91%"}, {"frequency_cm-1": 94, "symmetry": "Au", "allowed_in": "infrared", "gruneisen_parameter": 1.0, "slope_cm-1_per_GPa": 1.8, "kinetic_energy_and_motion": "Hg 78%, Cl 17%"}, {"frequency_cm-1": 99, "symmetry": "Ag", "allowed_in": "Raman", "gruneisen_parameter": 1.0, "slope_cm-1_per_GPa": 1.9, "kinetic_energy_and_motion": "Hg 86%"}, {"frequency_cm-1": 101, "symmetry": "Bg", "allowed_in": "Raman", "gruneisen_parameter": 2.7, "slope_cm-1_per_GPa": 5.0, "kinetic_energy_and_motion": "Cl 81%, Hg 18%"}, {"frequency_cm-1": 102, "symmetry": "Bu", "allowed_in": "infrared", "gruneisen_parameter": 2.4, "slope_cm-1_per_GPa": 4.6, "kinetic_energy_and_motion": "Cl 71%, Hg 28%"}, {"frequency_cm-1": 106, "symmetry": "Au", "allowed_in": "infrared", "gruneisen_parameter": 1.5, "slope_cm-1_per_GPa": 3.0, "kinetic_energy_and_motion": "Hg 74%, Cl 24%"}, {"frequency_cm-1": 109, "symmetry": "Bg", "allowed_in": "Raman", "gruneisen_parameter": 1.8, "slope_cm-1_per_GPa": 3.6, "kinetic_energy_and_motion": "Hg 84%"}, {"frequency_cm-1": 110, "symmetry": "Bu", "allowed_in": "infrared", "gruneisen_parameter": 1.9, "slope_cm-1_per_GPa": 3.8, "kinetic_energy_and_motion": "Hg 93%"}, {"frequency_cm-1": 120, "symmetry": "Bu", "allowed_in": "infrared", "gruneisen_parameter": 2.1, "slope_cm-1_per_GPa": 4.7, "kinetic_energy_and_motion": "Cl 65%, Hg 33%"}, {"frequency_cm-1": 125, "symmetry": "Au", "allowed_in": "infrared", "gruneisen_parameter": 1.9, "slope_cm-1_per_GPa": 4.3, "kinetic_energy_and_motion": "Cl 85%"}, {"frequency_cm-1": 133, "symmetry": "Bu", "allowed_in": "infrared", "gruneisen_parameter": 1.0, "slope_cm-1_per_GPa": 2.4, "kinetic_energy_and_motion": "Hg 56%, Cl 41%"}, {"frequency_cm-1": 153, "symmetry": "Ag", "allowed_in": "Raman", "gruneisen_parameter": 1.5, "slope_cm-1_per_GPa": 4.3, "kinetic_energy_and_motion": "Hg 68%, Cl 27%"}, {"frequency_cm-1": 157, "symmetry": "Au", "allowed_in": "infrared", "gruneisen_parameter": 1.5, "slope_cm-1_per_GPa": 4.3, "kinetic_energy_and_motion": "Hg 93%"}, {"frequency_cm-1": 164, "symmetry": "Bg", "allowed_in": "Raman", "gruneisen_parameter": 1.1, "slope_cm-1_per_GPa": 3.4, "kinetic_energy_and_motion": "Cl 91%"}, {"frequency_cm-1": 168, "symmetry": "Ag", "allowed_in": "Raman", "gruneisen_parameter": 1.8, "slope_cm-1_per_GPa": 5.6, "kinetic_energy_and_motion": "Cl 86%"}, {"frequency_cm-1": 172, "symmetry": "Bu", "allowed_in": "infrared", "gruneisen_parameter": 0.17, "slope_cm-1_per_GPa": 0.5, "kinetic_energy_and_motion": "Cl 88%"}, {"frequency_cm-1": 186, "symmetry": "Bg", "allowed_in": "Raman", "gruneisen_parameter": 1.12, "slope_cm-1_per_GPa": 3.9, "kinetic_energy_and_motion": "Cl 94%"}, {"frequency_cm-1": 200, "symmetry": "Ag", "allowed_in": "Raman", "gruneisen_parameter": 0.7, "slope_cm-1_per_GPa": 2.6, "kinetic_energy_and_motion": "Cl 70%, Hg 28%"}, {"frequency_cm-1": 200, "symmetry": "Au", "allowed_in": "infrared", "gruneisen_parameter": 0.29, "slope_cm-1_per_GPa": 1.1, "kinetic_energy_and_motion": "Cl 72%, Hg 21%"}, {"frequency_cm-1": 262, "symmetry": "Bg", "allowed_in": "Raman", "gruneisen_parameter": 1.53, "slope_cm-1_per_GPa": 7.4, "kinetic_energy_and_motion": "O 95%"}, {"frequency_cm-1": 273, "symmetry": "Ag", "allowed_in": "Raman", "gruneisen_parameter": 1.53, "slope_cm-1_per_GPa": 7.7, "kinetic_energy_and_motion": "O 94%"}, {"frequency_cm-1": 299, "symmetry": "Bu", "allowed_in": "infrared", "gruneisen_parameter": 1.28, "slope_cm-1_per_GPa": 7.1, "kinetic_energy_and_motion": "O 95%"}, {"frequency_cm-1": 333, "symmetry": "Au", "allowed_in": "infrared", "gruneisen_parameter": 1.29, "slope_cm-1_per_GPa": 8.0, "kinetic_energy_and_motion": "O 87%"}, {"frequency_cm-1": 353, "symmetry": "Bg", "allowed_in": "Raman", "gruneisen_parameter": 1.28, "slope_cm-1_per_GPa": 8.4, "kinetic_energy_and_motion": "O 94%; stretches Hg–O"}, {"frequency_cm-1": 362, "symmetry": "Ag", "allowed_in": "Raman", "gruneisen_parameter": 1.41, "slope_cm-1_per_GPa": 9.5, "kinetic_energy_and_motion": "O 96%; stretches Hg–O"}, {"frequency_cm-1": 379, "symmetry": "Bu", "allowed_in": "infrared", "gruneisen_parameter": 0.9, "slope_cm-1_per_GPa": 6.3, "kinetic_energy_and_motion": "O 94%; stretches Hg–O"}, {"frequency_cm-1": 388, "symmetry": "Au", "allowed_in": "infrared", "gruneisen_parameter": 1.05, "slope_cm-1_per_GPa": 7.5, "kinetic_energy_and_motion": "O 96%; stretches Hg–O"}, {"frequency_cm-1": 523, "symmetry": "Bg", "allowed_in": "Raman", "gruneisen_parameter": 0.66, "slope_cm-1_per_GPa": 6.4, "kinetic_energy_and_motion": "O 99%; stretches Hg–O"}, {"frequency_cm-1": 528, "symmetry": "Ag", "allowed_in": "Raman", "gruneisen_parameter": 0.67, "slope_cm-1_per_GPa": 6.5, "kinetic_energy_and_motion": "O 99%; stretches Hg–O"}, {"frequency_cm-1": 547, "symmetry": "Bu", "allowed_in": "infrared", "gruneisen_parameter": 0.69, "slope_cm-1_per_GPa": 7.0, "kinetic_energy_and_motion": "O 89%; stretches Hg–O"}, {"frequency_cm-1": 552, "symmetry": "Au", "allowed_in": "infrared", "gruneisen_parameter": 0.64, "slope_cm-1_per_GPa": 6.6, "kinetic_energy_and_motion": "O 89%; stretches Hg–O"}], "bulk_modulus_GPa": 54, "percent_change_of_axes_for_1_percent_of_volume": {"a": 0.44, "b": 0.25, "c": 0.36}}, "structure": {"cell": {"a": 12.034, "b": 5.957, "c": 9.612, "beta": 105.44}, "sites": [["Hg", "4c", 0.25, 0.25, 0], ["Hg", "4e", 0, 0.5907, 0.25], ["Hg", "8f", 0.0493, 0.1928, 0.3956], ["O", "8f", 0.0792, 0.1769, 0.9385], ["Cl", "8f", 0.1924, 0.2882, 0.6435]], "relaxed_in": "r²SCAN", "starting_structure": "a measured one from the Crystallography Open Database"}, "ground_state": {"method": "r²SCAN", "program": "dft", "energy_above_hull_meV_per_atom": 4, "magnetic_order": "none"}, "notes_on_the_results": {"notes": ["A separate calculation of its harmonic spectrum, by frozen waves, found no imaginary mode at its own wavevectors.", "The remaining notes are on the crystal's structure and ground state.", "Only estimates put some other structures of this formula higher, so one may still be lower. They rest partly on a stored DFT result in the DFT code's r²SCAN+rVV10, shifted by a fit to the scale of the DFT code's r²SCAN, and partly on a structure that a learned potential relaxed, and DFT didn't."]}, "run_times": {"this_property": ["r²SCAN relaxation in a fixed cell, 7 runs (16 atoms, 120 k-points): from 12 s (1 step) to 41 s (6 steps) on 16 vCPUs, summing to 3.4 min.", "r²SCAN DFPT Γ-point phonons with their ground state, 3 runs (16 atoms, 50 k-points): 62 to 72 s each on 16 vCPUs (Intel Xeon), summing to 3.3 min.", "Together these used 1.8 vCPU-hours."]}}